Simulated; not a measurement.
{"series": "The residual resistivity of Ni2Al3 (D513) with vacancies on sites of Ni", "what_changes": "their number", "about": "These values are gathered from the members' own records, and the series may have further members that aren't given here. A pair of members is compared in the methods that have both. The methods disagree on it if two put it in opposite orders, each by more than any stated margin, and it's otherwise too close to tell if one is within that margin. Signs are counted likewise. A percentage is null where the mean size is within the margin. Agreement between methods doesn't show that they're right.", "quantities": [{"quantity": "the residual resistivity, in µΩ·cm", "methods_and_checks": ["The Kubo–Greenwood formula on plane-wave DFT in VASP, with our own extrapolation from an added scattering rate η to none, in three random supercells of about 200 sites, with their atoms at rest after relaxations by a learned potential and then PBEsol. The cells' scatter leaves a value unsure by several per cent or more, in all the methods alike, so close members' order is unsure. We didn't calculate whether a crystal would hold so much disorder. We compared about 680 of our results with about 3 defects for each 100 sites, in PBEsol, with the dilute limit by another method and program, which they needn't match exactly. In hosts with ample carriers, about 530 defects with no spin gave a median of 0.99 times that limit, with four fifths between 0.78 and 1.22 times, and all between 0.3 and 2.5. Another 70 weak scatterers, whose limit is under 5 µΩ·cm, gave 0.8 to 2.3 times, and 34 that were run with spin 0.2 to 1.9. In semimetals and other hosts with few carriers, 46 gave 0.1 to 3.3 times. That leaves out the cases that we call unresolved and ten whose guests lay in another place, and no larger amount was compared. The functionals share these errors, so their spread is no bound on them. This method narrowly passed its lab check on crystals. r²SCAN (or PBEsol, for three with moments) was off by a factor of 1.32 on average, where our limit for passing is 1.35, against the measured residual resistivities of 21 crystals with 2 to 26% of vacancies or solutes. It gave 0.6 to 1.3 times the measured value, but 3.5 times for one nitride whose perfect crystal is unstable. It put in the right order all ten pairs that differ only in amount, and whose measured values differ by over 20%. None had interstitials or exchanged atoms, and none was of NiAl, TiN, Ru, Mo, Rh or Ir."], "members": [{"member": "3.0 for each 100 of all its sites, which is 8% of its Ni sites", "r²SCAN": 21.2, "PBEsol": 19.9, "LDA": 19.5}, {"member": "6.0 for each 100 of all its sites, which is 15% of its Ni sites", "r²SCAN": 36.4, "PBEsol": 32.5, "LDA": 31.9}, {"member": "12.0 for each 100 of all its sites, which is 30% of its Ni sites", "r²SCAN": 54.8, "PBEsol": 49.2, "LDA": 48.4}], "agreement": {"margin": 2.0, "all methods": {"on_each_member's_sign": {"agree": 3, "disagree": 0}, "on_each_pair's_order": {"agree": 3, "disagree": 0}}, "PBEsol against r²SCAN": {"on_each_member's_sign": {"agree": 3, "disagree": 0}, "on_each_pair's_order": {"agree": 3, "disagree": 0}, "mean_difference": -3.6, "mean_absolute_difference_as_percent_of_the_mean_size": 9.6, "mean_absolute_difference_in_changes_between_members_as_percent_of_their_mean_size": 12.8}, "LDA against r²SCAN": {"on_each_member's_sign": {"agree": 3, "disagree": 0}, "on_each_pair's_order": {"agree": 3, "disagree": 0}, "mean_difference": -4.2, "mean_absolute_difference_as_percent_of_the_mean_size": 11.2, "mean_absolute_difference_in_changes_between_members_as_percent_of_their_mean_size": 14.0}}}]}